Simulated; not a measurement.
{"formula": "Bi2TeSe2", "space_group": "R3m", "property": "band gap", "method": {"name": "HSE06, without phonons or spin–orbit coupling, but for the values that name the coupling", "program": "dft", "known_error": "In our tests on 56 compounds of Tl, Pb or Bi, HSE06 without spin–orbit coupling missed the measured gap by 0.5 eV on average, and was usually too wide."}, "notes": ["The change that spin–orbit coupling makes to the gap is from HSE06 made self-consistent with it.", "In our tests on 16 gaps under 4 eV, HSE06 with the coupling was 0.2 eV narrower than measured on average, and it can be 1 eV narrower in an ionic crystal.", "The remaining notes are on the crystal's structure and ground state.", "The ground state's two gaps alone don't show whether spin–orbit coupling has inverted the bands."], "caution": "Some of these results are doubtful; see the notes after them.", "structure": {"cell": {"a": 4.223, "c": 30.065}, "sites": [["Bi", "3a", 0, 0, 0], ["Bi", "3a", 0, 0, 0.2074], ["Te", "3a", 0, 0, 0.3927], ["Se", "3a", 0, 0, 0.6028], ["Se", "3a", 0, 0, 0.8235]], "relaxed_in": "r²SCAN+rVV10", "starting_structure": "a calculated one from the Materials Project"}, "values": {"band_gap_eV": 0.8, "gap_type": "direct", "valence_top_at": "Γ", "conduction_bottom_at": "Γ", "least_direct_gap_eV": 0.8, "band_gap_with_spin_orbit_eV": 0.0}, "measured": ["Measured on Bi2TeSe2 (alloy, R-3m): band gap 0.25 eV (ARPES at 10-80 K)."], "ground_state": {"method": "r²SCAN+rVV10", "program": "dft", "energy_above_hull_meV_per_atom": 1, "band_gap_eV": 0.63, "band_gap_with_spin_orbit_eV": 0.08, "magnetic_order": "none"}, "notes_on_the_results": {"notes": ["With the coupling, any gap is under 0.05 eV.", "The remaining notes are on the crystal's structure and ground state.", "Learned potentials relaxed some other structures of this formula and put them higher, and DFT didn't calculate them, so one may still be lower."]}, "run_times": {"this_property": ["HSE06 single point with band energies (5 atoms, 100 k-points, bands at 3 k-points): 44 s on 16 vCPUs (AMD EPYC).", "HSE06+SOC single point with band energies, 5 runs (5 atoms, 100 k-points): from 6.1 min (bands at 1 k-point) to 16 min (bands at 18 k-points) on 16 vCPUs, summing to 57 min.", "Together these used 15 vCPU-hours."]}}